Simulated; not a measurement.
{"formula": "InCr4S8", "space_group": "F-43m", "property": "plasma frequency and Fermi velocity", "method": {"name": "r²SCAN", "program": "The DFT code and BoltzTraP2 26.3.1", "known_error": "In our tests on 28 metals, its plasma frequencies missed the measured ones by 13% in the median and were mostly too high, most of all in the magnets Fe and FeSn, at 1.7 and 2.6 times the measured."}, "notes": ["BoltzTraP2 interpolated the bands from 84 irreducible k-points. The sums over the Fermi surface are at 300 K, without spin–orbit coupling. The plasma frequency is Drude's, unscreened. All electrons are taken to have one mean free path λ, which isn't calculated. Correlations that make electrons heavier are left out.", "These are the figures of the magnetic order that is given, and can change much with that order.", "The remaining notes are on the crystal's structure and ground state.", "Without a U, r²SCAN can turn an insulating sulfide or selenide with moments into a metal, as r²SCAN did GaV₄S₈ in our tests, though most such metals had no gap in HSE06 either.", "r²SCAN can give a metal moments that are too large, or that the real one lacks, and can choose the wrong order."], "structure": {"cell": {"a": 10.071}, "sites": [["In", "4a", 0, 0, 0], ["Cr", "16e", 0.3827, 0.3827, 0.3827], ["S", "16e", 0.1397, 0.1397, 0.1397], ["S", "16e", 0.6165, 0.6165, 0.6165]], "relaxed_in": "r²SCAN", "starting_structure": "a calculated one, made by putting other elements into a structure from the Materials Project or the Crystallography Open Database and relaxing it with the learned potential PET-OMat"}, "values": {"plasma_frequency_eV": 0.67, "rms_fermi_velocity_1e5_m_per_s": 0.59, "resistivity_times_mean_free_path_1e-16_ohm_m2": 68.4, "spin_polarisation_of_current_percent": 100}, "ground_state": {"method": "r²SCAN", "program": "dft", "energy_above_hull_meV_per_atom": 20, "magnetic_order": "ferromagnetic"}, "notes_on_the_results": {"notes": ["The mean plasma frequency is 0.67 eV for the majority spin and 0.00 eV for the minority spin, which add in squares. In these sums the two spins have 0.98 and 0.00 states per eV and atom. With one relaxation time, the current's spin polarisation is 100%, in favour of the majority spin.", "The remaining notes are on the crystal's structure and ground state.", "The ground state's Fermi level lies less than 0.1 eV below a gap of about 0.8 eV, with 1 hole between them for every 13 atoms."]}, "run_times": {"this_property": ["r²SCAN single point with band energies, 5 runs (13 atoms, 8×8×8 k-mesh, spin-polarised): from 16 s (bands at 20 k-points) to 61 s (bands at 320 k-points) on 16 vCPUs (AMD EPYC), summing to 3.0 min.", "BoltzTraP2, band interpolation and Boltzmann transport, 3 runs (13 atoms, 8 bands): from 3 s (20 irreducible k-points) to 4 s (35 irreducible k-points) on 4 vCPUs (Intel Xeon), summing to 10 s.", "Together these used 49 vCPU-minutes."]}}